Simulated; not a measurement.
{"formula": "Bi2Te3", "space_group": "C2/m", "property": "effective masses", "method": {"name": "r²SCAN+rVV10 without spin–orbit coupling or phonons, as the bare bands' conductivity masses, averaged over each edge's carriers at 300 K", "program": "The DFT code and BoltzTraP2 26.3.1", "known_error": "In our tests on two lead chalcogenides, of whose gaps spin–orbit coupling takes much, masses without it were about four times the measured ones or more."}, "notes": ["A carrier's mass is the harmonic mean over directions.", "The distance to the next band is the least at one k-point, among the states within 0.1 eV of the edge.", "Coordinates of k are in the reciprocal axes of the conventional cell.", "The remaining notes are on the crystal's structure and ground state.", "Without spin–orbit coupling, the gap in r²SCAN+rVV10 of a compound of Pb, Bi or Po can be far wider than the real one, as it is in PbTe and Bi₂Te₃.", "With spin–orbit coupling a gap in r²SCAN+rVV10 is usually too narrow, so it needn't be nearer the real one than the gap without."], "caution": "Some of these results are doubtful; see the notes after them.", "values": {"electron_mass_mₑ": 0.15, "electron_masses_by_direction_mₑ": {"at 8° from a": 0.072, "along b": 0.19, "at 8° from the normal to the ab plane": 0.9}, "electron_density_of_states_mass_mₑ": 0.3, "effective_density_of_conduction_states_at_300_K_per_cm3": 4.2e+18, "conduction_bottom_at": "near k = (0.03, 0, 0.12)", "distance_to_the_next_conduction_band_eV": 0.85, "hole_mass_mₑ": 0.4, "hole_masses_by_direction_mₑ": {"at 43° from c": 0.19, "at 43° from the normal to the bc plane": 0.77, "along b": 1.2}, "hole_density_of_states_mass_mₑ": 1.4, "effective_density_of_valence_states_at_300_K_per_cm3": 3.9e+19, "valence_top_at": "near k = (0, 0.29, 0.5)", "distance_to_the_next_valence_band_eV": 0.3}, "measured": ["Measured on Bi2Te3 (tetradymite, R-3m): electron mass 0.58 m_e (density-of-states).", "Measured on Bi2Te3 (R-3m): electron mass 0.06 m_e (in the basal plane, cyclotron mass, B parallel to c).", "Measured on Bi2Te3 (rhombohedral tetradymite, R-3m): electron mass 0.25 m_e (single crystal, in the basal plane, 300 K, time-resolved ARPES).", "Measured on Bi2Te3 (rhombohedral tetradymite, R-3m): electron mass 0.06 m_e (in the basal plane, quantum oscillations).", "Measured on Bi2Te3 (R-3m): hole mass 0.21 m_e (300 K).", "Measured on Bi2Te3 (rhombohedral, quintuple-layer structure, R-3m): hole mass 0.08 m_e (in the basal plane, cyclotron resonance).", "Measured on Bi2Te3 (R-3m): hole mass 0.2 m_e (300 K)."], "structure": {"cell": {"a": 15.744, "b": 4.322, "c": 10.213, "beta": 94.43}, "sites": [["Bi", "4i", 0.0222, 0, 0.2892], ["Bi", "4i", 0.232, 0, 0.6937], ["Te", "4i", 0.1734, 0, 0.1362], ["Te", "4i", 0.3641, 0, 0.5046], ["Te", "4i", 0.4287, 0, 0.1385]], "relaxed_in": "r²SCAN+rVV10", "starting_structure": "a calculated one from the Materials Cloud three-dimensional crystals database, as copied in the data set Massive Atomic Diversity"}, "ground_state": {"method": "r²SCAN+rVV10", "program": "dft", "energy_above_hull_meV_per_atom": 66, "magnetic_order": "none"}, "notes_on_the_results": {"notes": ["Spin–orbit coupling, which is left out, takes much of HSE06's gap, so the real masses may be far from these, and even several times lighter.", "HSE06 puts the valence top near k = (0.51, 0, −0.14), so the holes' masses may differ from these.", "Spin–orbit coupling may invert these bands, which would make these masses false.", "The remaining notes are on the crystal's structure and ground state.", "The crystal lies 66 meV per atom above another structure of this formula, a measured one (COD 9012064) in space group R-3m."]}, "run_times": {"this_property": ["r²SCAN+rVV10 single point with band energies, 6 runs (10 atoms, 81 k-points): from 16 s (bands at 43 k-points) to 49 s (bands at 320 k-points) on 16 vCPUs, summing to 3.5 min.", "r²SCAN+rVV10 single point with band energies (10 atoms, 81 k-points, bands at 2 k-points): 16 s on 4 vCPUs (AMD EPYC).", "BoltzTraP2, band interpolation and Boltzmann transport (10 atoms, 3 bands, 776 irreducible k-points): 23 s on 4 vCPUs (AMD EPYC).", "Together these used 58 vCPU-minutes."]}}